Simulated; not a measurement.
{"formula": "Cs3LiTh2Se6", "space_group": "C2/m", "property": "relaxed structure and formation energy", "method": {"name": "r²SCAN+rVV10", "program": "our DFT code"}, "notes": ["A learned potential took the relaxation's first steps, and DFT finished it. No distortion of lower symmetry was looked for, except any that an order of spins or orbitals brings, so the crystal may be unstable against one.", "The values with spin–orbit coupling rest on a further run, with no atom moved. All the others leave it out. In our tests on ThN and ThTe, the coupling raised the formation energy by 0.01 eV per atom in our DFT code, but by 0.06 and 0.03 in VASP.", "The hull is built from a list of measured and predicted phases of these elements, in the same method. Most of those were relaxed by a learned potential and then loosely by DFT, which in a few left the potential's cell as it was.", "In our tests the cohesive energies of Th to Cm missed by up to 1 eV per atom.", "A label such as Cs1 counts that element's sites, in the structure's order.", "The formation energy is relative to bcc Cs, bcc Li, fcc Th and trigonal Se.", "Our list of phases has no other structure of this formula, so none was compared.", "Thorium has no stable isotope, so this crystal is radioactive.", "The gap in r²SCAN+rVV10 is typically 20 to 30% too narrow, by our tests."], "values": {"formation_energy_eV_per_atom": -1.803, "energy_above_hull_meV_per_atom": 23, "cohesive_energy_eV_per_atom": 4.54, "band_gap_eV": 2.7, "gap_is_direct": false, "least_direct_gap_eV": 2.76, "density_g_per_cm3": 5.51, "volume_Å3_per_atom": 33.73, "magnetic_order": "none", "formation_energy_with_spin_orbit_eV_per_atom": -1.803, "band_gap_with_spin_orbit_eV": 2.63, "least_direct_gap_with_spin_orbit_eV": 2.7, "dimensions_of_bonding": 3, "is_polar": false, "nearest_neighbours_Å": {"Th–Se": 2.92, "Li–Se": 2.98, "Cs–Se": 3.56}, "neighbours": {"Cs1": "6 Se (2 at 3.56 and 4 at 3.62 Å)", "Cs2": "6 Se (4 at 3.58 and 2 at 3.60 Å)", "Li": "6 Se (2 at 2.98 and 4 at 3.06 Å) [LiSe₆ octahedron, angles 85 to 95°]", "Th": "6 Se at 2.92 Å [ThSe₆ octahedron, angles 84 to 94°]", "Se1": "2 Th at 2.92 Å, 1 Li at 2.98 Å and 3 Cs (1 at 3.56 and 2 at 3.58 Å)", "Se2": "2 Th at 2.92 Å, 1 Li at 3.06 Å and 3 Cs (1 at 3.58, 1 at 3.60 and 1 at 3.62 Å)"}, "lowest_mixture_of_other_formulas": [{"formula": "Cs2ThSe3", "space_group": "C2/m", "share_of_atoms": 0.5, "formation_energy_eV_per_atom": -1.822, "structure_is_from": "Alexandria"}, {"formula": "CsLiThSe3", "space_group": "Cmcm", "share_of_atoms": 0.5, "formation_energy_eV_per_atom": -1.831, "structure_is_from": "OQMD"}], "energy_above_that_mixture_meV_per_atom": 23}, "structure": {"cell": {"a": 7.492, "b": 13.009, "c": 8.662, "beta": 106.5}, "sites": [["Cs", "2a", 0, 0, 0], ["Cs", "4g", 0, 0.3419, 0], ["Li", "2d", 0, 0.5, 0.5], ["Th", "4h", 0, 0.1671, 0.5], ["Se", "4i", 0.2198, 0, 0.6854], ["Se", "8j", 0.2368, 0.3265, 0.6922]], "relaxed_in": "r²SCAN+rVV10", "before_relaxation": {"source": "a calculated one from the Alexandria database", "space_group": "C2/m", "cell": {"a": 7.604, "b": 13.195, "c": 8.721, "beta": 106.65}, "sites": [["Cs", "2a", 0, 0, 0], ["Cs", "4g", 0, 0.341, 0], ["Li", "2d", 0, 0.5, 0.5], ["Th", "4h", 0, 0.1673, 0.5], ["Se", "4i", 0.2159, 0, 0.684], ["Se", "8j", 0.2375, 0.3252, 0.6897]]}}, "notes_on_the_results": {"notes": ["Through its 6 Se, Li shares edges with 6 Th. Through its 6 Se, Th shares edges with 3 Li and 3 Th. That count leaves out Cs.", "No moments survive from a start with parallel spins.", "The band gap is indirect, from a point near k = (0.4, 0.42, −0.18) to the zone-boundary point k = (0.5, 0.5, −0.5). At their nearest, the two edges' k-points lie 0.24 Å⁻¹ apart. The least direct gap lies at the zone-boundary point k = (0, 1, 0). Here k is in the reciprocal axes of the conventional cell."], "on_the_method": {"known_error": "On compounds with a large volume per atom in our tests, it missed measured formation enthalpies by 0.06 eV per atom and volumes by 1.7% on average. Its competing phases and elements may have used any of our builds. Put on one zero, their energies agreed within 0.13 meV per atom in nine of ten, but about one magnetic run in fifty ended in another state."}}, "run_times": {"relaxation_and_ground_state": ["The learned potential PET-MAD, first guess at the structure, which DFT may not use (12 atoms): 8 s on 4 vCPUs (AMD EPYC).", "Our DFT code, r²SCAN+rVV10 single point, 2 runs (12 atoms): 17 s (18 k-points) and 25 s (3×3×3 k-mesh, spin-polarised) on 4 vCPUs (Intel Xeon).", "Our DFT code, r²SCAN+rVV10 relaxation, 2 runs (12 atoms): 20 s (3×3×3 k-mesh, 6 steps) and 28 s (100 k-points, 2 steps) on 16 vCPUs (Intel Xeon).", "Our DFT code, r²SCAN+rVV10 single point with band energies, 3 runs (12 atoms, 3×3×3 k-mesh): from 11 s (bands at 57 k-points) to 18 s (bands at 78 k-points) on 16 vCPUs (Intel Xeon), summing to 42 s.", "Our DFT code, r²SCAN+rVV10+SOC single point with band energies (12 atoms, 18 k-points, bands at 10 k-points): 22 s on 16 vCPUs (Intel Xeon).", "Together these used 33 vCPU-minutes."]}}